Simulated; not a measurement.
{"formula": "HgZnCr2O8", "space_group": "P-3m1", "property": "refractive index and optical absorption", "method": {"name": "r²SCAN by independent particles, moved to HSE06's gap, without excitons, local fields, phonons or spin–orbit coupling", "program": "dft", "known_error": "In our tests on 54 crystals with direct gaps over 1.2 eV, it missed the refractive index measured below the gap by 3% on average, while Abbe numbers were about a quarter too high, and absorption near the edge was often only half the measured."}, "notes": ["If p, d or f levels of Hg form a band edge, spin–orbit coupling mixes them, which can brighten a weak or forbidden transition, though not one that parity forbids, and can shrink the spread between polarisations.", "The chromate ion also absorbs light below this gap, by an excitation within the ion, so the gap is no edge of absorption. The onsets and the Abbe number are then too high, and the index too low.", "The onsets share the error of HSE06's gap. We have no test on chromates, and in our tests on 35 oxides of other early transition metals with wide gaps, HSE06 lay 1.0 eV above the measured edge of absorption on average.", "The remaining notes are on the crystal's structure and ground state.", "The gap in r²SCAN is typically 20 to 30% too narrow, by our tests."], "structure": {"cell": {"a": 5.516, "c": 6.184}, "sites": [["Hg", "1a", 0, 0, 0], ["Zn", "1b", 0, 0, 0.5], ["Cr", "2d", "1/3", "2/3", 0.2055], ["O", "2d", "1/3", "2/3", 0.9498], ["O", "6i", 0.167, 0.833, 0.2881]], "relaxed_in": "r²SCAN", "starting_structure": "a calculated one from the Alexandria database"}, "values": {"refractive_index_at_long_wavelengths": 2.23, "electronic_permittivity": 4.98, "refractive_index_at_589_nm": 2.36, "refractive_index_at_589_nm_by_polarisation": {"across c": 2.39, "along c": 2.3}, "birefringence_at_long_wavelengths": 0.043, "birefringence_at_589_nm": 0.092, "abbe_number": 12, "onset_of_direct_absorption_at_1_per_μm_eV": 3.34, "onset_above_band_gap_eV": 0.24, "onset_of_direct_absorption_at_10_per_μm_eV": 3.47, "direct_absorption_at_589_nm_per_μm": 0, "efficiency_of_an_ideal_solar_cell_0.5_μm_thick_by_direct_absorption_percent": 1.9}, "ground_state": {"method": "r²SCAN", "program": "dft", "energy_above_hull_meV_per_atom": 50, "magnetic_order": "none"}, "notes_on_the_results": {"notes": ["Every transition is moved up by 1.05 eV, which makes the least direct gap 3.34 eV, as in HSE06. The band gap in HSE06 is 3.10 eV, and without phonons nothing is absorbed between the two.", "The transition across r²SCAN's least direct gap, at M, is forbidden or nearly so: its Kane energy 2|p|²/m is under 0.01 eV. The first transition at that point whose mean Kane energy is 1 eV or more lies 2.84 eV higher.", "Some polarisation reaches 1 per μm at 3.34 eV, and at 3.47 eV all of them do, a spread of 0.13 eV. By axis, it is first reached at 3.34 eV across c and 3.47 eV along c.", "Up to 10 eV, the mean ε₂, smoothed by 0.1 eV, has peaks of 5.5 at 4.4 eV and 9.7 at 6.4 eV.", "Sunlight (AM1.5G) offers 1.4 mA/cm² above the band gap of 3.10 eV, of which a film 500 nm thick on a mirror, with no reflection at its front, absorbs 0.7 by direct transitions. With only the radiative loss of a perfect absorber with that gap, a film's efficiency would be 1.9%."]}, "run_times": {"this_property": ["HSE06 single point with band energies (12 atoms, 4×4×4 k-mesh, bands at 2 k-points): 20 s on 16 vCPUs (Intel Xeon).", "r²SCAN single point with independent-particle optics (12 atoms, 5×5×5 k-mesh, 100 bands, k·p interpolation between the k-points): 20 s on 4 vCPUs (Intel Xeon).", "r²SCAN single point with independent-particle optics (12 atoms, 5×5×5 k-mesh, 1 k-point for the optics, 28 empty bands): 9 s on 4 vCPUs (Intel Xeon).", "Together these used 7.3 vCPU-minutes."]}}